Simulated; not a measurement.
{"formula": "RaSrCuO3", "space_group": "C2/m", "property": "relaxed structure and formation energy", "method": {"name": "r²SCAN", "program": "dft", "known_error": "On oxides and halides in our tests, it missed measured formation enthalpies by 0.07 eV per atom and volumes by 1% on average."}, "notes": ["A learned potential took the relaxation's first steps, and DFT finished it. No distortion of lower symmetry was looked for, except any that an order of spins or orbitals brings, so the crystal may be unstable against one.", "The values with spin–orbit coupling rest on a further run, with no atom moved and the spins started along c. All the others leave it out.", "The hull is built from a list of measured and predicted phases of these elements, in the same method. Most of those were relaxed by a learned potential and then loosely by DFT, which in a few left the potential's cell as it was.", "In our tests the cohesive energies of 22 transition metals missed by 0.4 eV per atom on average, and a compound carries its elements' errors in proportion.", "A label such as O1 counts that element's sites, in the structure's order.", "The formation energy is relative to bcc Ra, fcc Sr (ferromagnetic in r²SCAN, unlike the real metal; the moments lower that metal by about 8 meV per Sr atom), fcc Cu and O₂ molecules.", "Our list of phases has no other structure of this formula, so none was compared.", "Nearly all the compounds of Ra from which the hull is built are copies of like elements' compounds, so a missing competing phase is likelier than usual.", "Radium has no stable isotope, so this crystal is radioactive.", "Its gap is called direct or indirect in the zone of the magnetic cell, which is twice as large as the crystal's primitive cell and folds its bands.", "r²SCAN can choose the wrong magnetic order, or give one to a crystal that really has none."], "caution": "Some of these results are doubtful; see the notes after them.", "values": {"formation_energy_eV_per_atom": -2.155, "energy_above_hull_meV_per_atom": 16, "cohesive_energy_eV_per_atom": 4.77, "band_gap_eV": 1.04, "gap_is_direct": true, "least_direct_gap_eV": 1.04, "density_g_per_cm3": 7.19, "volume_Å3_per_atom": 16.36, "magnetic_order": "antiferromagnetic", "kind_of_order_is_decided_in_this_method": true, "net_moment_μB_per_formula_unit": 0.0, "formation_energy_with_spin_orbit_eV_per_atom": -2.157, "band_gap_with_spin_orbit_eV": 1.04, "dimensions_of_bonding": 3, "is_polar": false, "nearest_neighbours_Å": {"Cu–O": 1.93, "Sr–O": 2.52, "Ra–O": 2.69}, "neighbours": {"Ra": "7 O at 2.69 to 2.90 Å", "Sr": "7 O at 2.52 to 2.66 Å", "Cu": "4 O (1 at 1.93, 1 at 1.95 and 2 at 2.02 Å) [CuO₄ square]", "O1": "2 Cu at 2.02 Å (179° apart), 2 Sr at 2.52 and 2.55 Å and 2 Ra at 2.76 and 2.84 Å", "O2": "1 Cu at 1.93 Å, 2 Sr at 2.66 Å and 3 Ra (1 at 2.69 and 2 at 2.90 Å)", "O3": "1 Cu at 1.95 Å, 3 Sr (1 at 2.62 and 2 at 2.65 Å) and 2 Ra at 2.83 Å"}, "shortest_distances_of_other_pairs_Å": {"Sr–Cu": 3.22, "Cu–Cu": 3.36, "Ra–Cu": 3.41, "Ra–Sr": 3.7, "Ra–Ra": 3.75, "Sr–Sr": 3.79}, "lowest_mixture_of_other_formulas": [{"formula": "Ra2CuO3", "space_group": "Immm", "share_of_atoms": 0.5, "formation_energy_eV_per_atom": -2.024, "structure_is_by_analogy": true}, {"formula": "Sr2CuO3", "space_group": "Immm", "share_of_atoms": 0.5, "formation_energy_eV_per_atom": -2.317, "structure_is_from": "the Materials Project"}], "energy_above_that_mixture_meV_per_atom": 16}, "structure": {"cell": {"a": 13.46, "b": 4.033, "c": 7.516, "beta": 105.79}, "sites": [["Ra", "4i", 0.1448, 0, 0.0765], ["Sr", "4i", 0.1462, 0, 0.569], ["Cu", "4i", 0.5012, 0, 0.2771], ["O", "4i", -0.0006, 0, 0.7235], ["O", "4i", 0.3524, 0, 0.1992], ["O", "4i", 0.3481, 0, 0.6561]], "relaxed_in": "r²SCAN", "before_relaxation": {"source": "a guess, made by putting other elements into another crystal's structure, with its cell estimated from like compounds, by learned potentials and a fit to DFT's volumes", "space_group": "C2/m", "cell": {"a": 13.453, "b": 4.058, "c": 7.483, "beta": 106.2}, "sites": [["Ra", "4i", 0.1417, 0, 0.0793], ["Sr", "4i", 0.144, 0, 0.5685], ["Cu", "4i", 0.4989, 0, 0.2738], ["O", "4i", 0.0013, 0, 0.7257], ["O", "4i", 0.3481, 0, 0.193], ["O", "4i", 0.3476, 0, 0.6565]]}}, "notes_on_the_results": {"notes": ["Through its 7 O, Ra shares faces with 2 Sr, edges with 5 Ra, 2 Sr and 4 Cu, and corners with 6 Sr and 1 Cu. Through its 7 O, Sr shares faces with 2 Ra, edges with 2 Ra, 5 Sr and 4 Cu, and corners with 6 Ra and 1 Cu. Through its 4 O, Cu shares edges with 4 Ra and 4 Sr, and corners with 1 Ra, 1 Sr and 2 Cu (Cu–O–Cu 179°).", "The relaxed crystal is itself among the listed phases, one built by analogy with a form of BaSrCuO₃.", "Without a U, the gap in r²SCAN of a compound with moments on an open d shell can be several times too narrow."]}, "run_times": {"relaxation_and_ground_state": ["The learned potential PET-MAD, first guess at the structure, which DFT may not use (12 atoms): 12 s on 4 vCPUs (Intel Xeon).", "r²SCAN single point, 6 runs (12 atoms): from 34 s (160 k-points, light settings) to 1.7 min (60 k-points, spin-polarised) on 4 vCPUs (Intel Xeon), summing to 6.0 min.", "r²SCAN single point, 14 runs: from 13 s (12 atoms, 540 k-points) to 1.9 min (24 atoms, 120 k-points, spin-polarised) on 16 vCPUs, summing to 11 min.", "r²SCAN relaxation, 4 runs: from 52 s (12 atoms, 200 k-points, spin-polarised, 7 steps) to 3.7 min (24 atoms, 24 k-points, spin-polarised, 8 steps) on 16 vCPUs, summing to 8.3 min.", "r²SCAN single point with band energies, 3 runs (24 atoms, spin-polarised): from 82 s (18 k-points, bands at 12 k-points) to 6.2 min (120 k-points, bands at 33 k-points) on 16 vCPUs (Intel Xeon), summing to 12 min.", "r²SCAN+SOC single point with band energies (24 atoms, 18 k-points, bands at 12 k-points): 5.3 min on 16 vCPUs (Intel Xeon).", "Together these used 10 vCPU-hours."]}}